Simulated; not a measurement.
{"formula": "Mg2CuZn2", "space_group": "Pmmn", "property": "electric field gradients and quadrupole couplings", "method": {"name": "r²SCAN", "program": "dft", "known_error": "In our tests on 74 crystals, 83 quadrupole couplings of various elements lay typically 10% from the measured ones, and within 25% four times in five, though small ones can be far off."}, "notes": ["The gradients are for atoms at rest. Vzz is the tensor's principal value of largest size. A coupling is the size of eQVzz/h, for the isotope's tabulated quadrupole moment Q (Stone, IAEA, INDC(NDS)-0833, 2021). A site's number counts its element's sites in the structure's order."], "caution": "Some of these results are doubtful; see the notes after them.", "structure": {"origin_choice": 2, "cell": {"a": 3.094, "b": 4.304, "c": 12.049}, "sites": [["Mg", "2a", 0.25, 0.25, 0.1932], ["Mg", "2b", 0.25, 0.75, 0.5731], ["Cu", "2a", 0.25, 0.25, 0.8365], ["Zn", "2b", 0.25, 0.75, 0.0002], ["Zn", "2b", 0.25, 0.75, 0.3357]], "relaxed_in": "r²SCAN", "starting_structure": "a calculated one from the Alexandria database"}, "values": {"sites": {"Mg1": {"Vzz_1e21_V_per_m2": 0.96, "asymmetry": 0.93, "isotope": "25Mg", "quadrupole_coupling_size_MHz": 4.62, "highest_NQR_line_MHz": 1.23}, "Mg2": {"Vzz_1e21_V_per_m2": -0.31, "asymmetry": 0.32, "isotope": "25Mg", "quadrupole_coupling_size_MHz": 1.5, "highest_NQR_line_MHz": 0.442}, "Cu": {"Vzz_1e21_V_per_m2": 1.88, "asymmetry": 0.61, "Vzz_axis": "along b", "isotope": "63Cu", "quadrupole_coupling_size_MHz": 9.98, "highest_NQR_line_MHz": 5.29}, "Zn1": {"Vzz_1e21_V_per_m2": -1.98, "asymmetry": 0.39, "isotope": "67Zn", "quadrupole_coupling_size_MHz": 5.84, "highest_NQR_line_MHz": 1.7}, "Zn2": {"Vzz_1e21_V_per_m2": -3.89, "asymmetry": 0.4, "isotope": "67Zn", "quadrupole_coupling_size_MHz": 11.5, "highest_NQR_line_MHz": 3.34}}}, "ground_state": {"method": "r²SCAN", "program": "dft", "energy_above_hull_meV_per_atom": 96, "magnetic_order": "none"}, "notes_on_the_results": {"notes": ["By Löwdin's projections, Cu's d orbitals hold 9.84 electrons, and dxy + dx²−y² − (dxz + dyz)/2 − dz² is −0.01, with z along the axis of Vzz. These counts move charge from anions to cations, so they compare only between sites with like neighbours, and to about 0.03 electron. A positive imbalance makes Vzz more positive, but uneven p orbitals, which aren't counted, often outweigh it.", "At Mg1, Mg2, Zn1 and Zn2, a coarser mesh of k-points may change the gradient by up to a quarter, or by 0.04 × 10²¹ V/m² where it is small.", "Where the asymmetry is near 1, Vzz's sign and axis say little.", "The remaining notes are on the crystal's structure and ground state.", "The crystal's relaxation began in space group P2_1/m with 10 atoms in the primitive cell, and ended within 0.03 Å of the higher symmetry of space group Pmmn."]}, "run_times": {"this_property": ["r²SCAN single point with electric field gradients, 2 runs (10 atoms): 33 s (1,144 k-points) and 69 s (2,470 k-points) on 16 vCPUs (Intel Xeon).", "r²SCAN single point (10 atoms, 528 k-points): 17 s on 16 vCPUs (Intel Xeon).", "Together these used 32 vCPU-minutes."]}}